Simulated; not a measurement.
{"material": "amorphous SiO₂/largely crystalline HfO₂ with an oxide layer of 75% Lu and 25% La", "family": "dipole layers between amorphous silica and largely crystalline hafnia", "design": {"dopant": "La", "codopant": "Lu", "share": 75}, "added_cations_1e14_per_cm2": {"La": 1.81, "Lu": 5.44}, "method": "Learned potentials made this structure. NEP89 quenched the two films, and PET-MAD relaxed them, and then, with every mass set to 25 u, melted the middle of the stack at 5000 K, held it at 3200 K for 4.5 ps, cooled it to 1400 K in 9 ps and then to 100 K, and relaxed it. r²SCAN at 500 eV (PAW, Γ point, dipole correction) then relaxed it for up to 12 steps, towards 0.12 eV/Å. Atoms tagged 0 stayed where the potentials put them, and those tagged 2 moved as one body. The undoped stacks' and crystalline oxides' values were calculated beforehand in the DFT code, with the same PAW files. A threshold shift is the vacuum step of a blank, which is the same stack with a layer of HfO₂, less this stack's.", "check_against_measurements": "This method missed its check: for six elements, differences between mean shifts were 0.32 V off, where 0.25 was allowed and predicting no change gives 0.44. That supports a large change's direction, and not its size. The other quantities are unchecked. No measured shift was compared for Lu.", "limits": "There is no silicon channel, gate metal or fixed charge, and the layer was put at the interface by hand. The potentials have no explicit long-range electrostatics. PET-MAD's energies favour large dipoles more than r²SCAN's do, so it probably exaggerates differences between layers. The slab's free faces can set its gap. The melt's height is fixed by an assumed volume for each oxide, which the added thickness mostly repeats.", "note": "This is one small glass. Its step scatters from glass to glass by 0.6 to 1.2 V, depending on the layer, so only the mean of many is a prediction. A state's shares are as the DFT code divides it among the atoms, and another division would give other shares.", "zero_of_the_shifts": "The blank only adds HfO₂ to HfO₂, which should shift nothing, yet its vacuum step lies 0.26 ± 0.05 V from that of the stack with no layer, for an unknown cause. So the zero of these shifts is unsure by about that much, and those from the blank were mostly more negative than the measured ones.", "threshold_shift_of_all_cells_V": {"mean": -0.294, "standard_error": 0.073, "cells": 128, "mean_from_the_stack_with_no_layer": -0.029}, "r2SCAN": {"vacuum_step_hafnia_less_silica_eV": -0.739, "slab_gap_eV": 3.433, "highest_filled_state_shares": {"Si": 0.0, "O": 0.94, "Hf": 0.06, "Lu": 0.0, "La": 0.0}, "lowest_empty_state_shares": {"Si": 0.0, "O": 0.4, "Hf": 0.59, "Lu": 0.0, "La": 0.0}, "threshold_shift_V": -0.421, "largest_force_left_eV_per_angstrom": 0.112, "dopants": {"La": {"effective_coordination_number": 5.54, "oxygen_bond_angstrom": 2.396, "share_of_its_oxygens_on_Si": 0.33, "share_of_its_oxygens_on_Hf": 0.75}, "Lu": {"effective_coordination_number": 5.81, "oxygen_bond_angstrom": 2.233, "share_of_its_oxygens_on_Si": 0.54, "share_of_its_oxygens_on_Hf": 0.5}}, "Si_O_Si_bridges": 41, "oxygens_on_one_Si": 14, "O_O_bonds": 0}, "structure_from_the_learned_potentials": {"cell_angstrom": [10.5, 10.5, 30.0], "elements": "Si Si O O Si O Si O Si Si O O O O O O Si O O Si O O Si O O O O O Si O O O O Si O O Si Si O O Si O Si Si O O Si Si O O O O O O Si O O O O O O O Si O O Si O Si Si O O Si O O O O O O Hf O Hf O O O Hf O O O O O O O Hf O O Hf O O O Hf O Hf Hf Hf Hf O Hf O Hf Hf O Hf O O O O O Hf O O Hf Hf O O Hf Hf O O O O O O O O O Hf Hf O O O Hf O Hf Hf Lu La Lu Lu O O Lu O O O O O O O O La Lu O O Lu", "tags": "01010000111000011101111001001111111001100001110001010110001110011110111022211112211121111122122211112122122121122121211221212111121112221121111211111111111111111111", "positions_angstrom": [[4.026, 0.804, 6.467], [8.592, 4.35, 9.9], [7.85, 9.579, 5.62], [8.024, 5.842, 10.166], [6.425, 9.243, 6.378], [7.815, 1.216, 8.834], [9.622, 6.257, 6.296], [5.628, 2.714, 9.114], [5.011, 7.676, 11.292], [3.085, 2.312, 11.276], [10.084, 6.345, 12.166], [0.784, 2.546, 5.776], [5.471, 4.987, 5.827], [0.204, 5.222, 5.595], [9.85, 6.064, 7.914], [5.943, 7.531, 9.964], [7.216, 2.596, 9.291], [1.893, 9.657, 9.489], [6.724, 6.075, 7.888], [6.595, 6.166, 9.466], [10.181, 4.312, 9.883], [3.51, 3.732, 10.549], [2.608, 7.041, 14.029], [9.876, 7.841, 5.949], [8.093, 5.905, 5.786], [3.511, 8.058, 10.821], [2.8, 4.302, 5.715], [1.184, 4.244, 7.788], [7.558, 6.706, 15.278], [6.372, 3.189, 16.053], [1.263, 6.186, 9.943], [2.249, 1.662, 9.999], [3.974, 8.104, 17.399], [4.632, 3.959, 9.417], [5.571, 5.074, 10.065], [3.598, 0.368, 8.0], [8.024, 10.09, 8.744], [1.032, 6.66, 11.512], [7.068, 8.269, 15.11], [4.524, 2.376, 6.31], [1.084, 0.961, 6.079], [5.212, 10.276, 5.994], [9.383, 9.387, 6.19], [7.322, 9.379, 11.643], [7.813, 3.163, 10.751], [3.987, 2.891, 14.71], [1.238, 4.073, 6.176], [2.177, 0.593, 8.789], [4.113, 4.438, 7.967], [3.771, 1.684, 17.618], [6.049, 7.687, 5.98], [2.191, 6.278, 12.605], [2.629, 0.649, 5.598], [8.069, 9.554, 10.228], [2.525, 2.275, 14.238], [6.734, 9.429, 7.98], [9.28, 9.691, 7.795], [1.032, 0.646, 7.666], [7.994, 3.78, 8.461], [2.225, 2.664, 12.648], [0.996, 8.3, 11.53], [10.432, 10.447, 5.497], [4.257, 4.004, 6.41], [7.452, 0.126, 12.596], [6.118, 5.997, 15.441], [9.032, 7.242, 13.026], [8.232, 6.13, 13.911], [0.467, 5.274, 8.808], [2.286, 9.113, 10.93], [5.66, 9.14, 11.753], [7.932, 7.963, 12.111], [6.55, 6.152, 6.293], [5.477, 9.814, 23.691], [7.942, 8.394, 22.348], [2.927, 9.937, 23.804], [1.311, 10.024, 20.01], [6.588, 10.262, 20.098], [0.179, 1.22, 21.781], [2.488, 3.089, 18.472], [10.45, 9.965, 23.847], [9.778, 1.391, 23.494], [1.256, 4.72, 18.103], [0.211, 8.278, 21.803], [5.687, 0.19, 14.943], [9.545, 4.728, 23.361], [1.152, 8.031, 17.925], [0.996, 1.496, 17.957], [6.675, 6.571, 20.207], [9.131, 8.311, 18.182], [0.233, 4.803, 21.751], [3.038, 6.595, 23.732], [7.966, 4.543, 22.177], [7.912, 10.113, 18.402], [0.542, 3.054, 23.641], [8.411, 6.42, 23.822], [6.698, 9.999, 22.121], [9.299, 9.966, 19.938], [1.359, 2.667, 15.263], [5.389, 4.936, 21.712], [7.926, 6.548, 18.548], [5.506, 1.338, 21.885], [5.168, 8.345, 19.505], [4.182, 8.277, 23.242], [1.871, 3.05, 22.115], [10.388, 1.45, 15.985], [2.694, 8.304, 21.828], [1.583, 10.0, 22.198], [8.85, 10.327, 16.579], [4.233, 1.091, 23.495], [10.443, 1.164, 19.693], [4.126, 6.654, 19.659], [9.604, 8.07, 23.399], [0.351, 6.48, 23.703], [5.364, 8.408, 21.573], [2.772, 4.842, 21.887], [3.675, 2.777, 20.062], [5.759, 1.781, 24.503], [0.038, 4.927, 19.678], [8.899, 4.564, 18.637], [8.629, 3.0, 24.203], [6.908, 6.369, 22.304], [7.605, 3.185, 17.769], [8.017, 0.91, 22.773], [8.984, 2.706, 16.401], [4.301, 4.978, 23.396], [5.264, 4.855, 19.594], [0.94, 10.002, 15.995], [6.667, 8.355, 18.169], [3.832, 4.56, 18.128], [3.458, 3.055, 23.565], [4.12, 10.064, 19.441], [0.989, 3.018, 20.088], [1.374, 6.551, 20.041], [5.53, 6.807, 23.678], [2.712, 1.186, 21.973], [1.665, 6.504, 22.134], [5.164, 1.725, 16.117], [6.337, 1.044, 17.77], [5.99, 4.333, 24.183], [6.302, 3.039, 19.514], [5.153, 1.361, 19.635], [3.534, 8.45, 13.953], [0.043, 8.281, 19.651], [6.819, 2.848, 23.263], [10.211, 8.238, 16.287], [5.225, 4.721, 13.778], [2.672, 6.418, 18.16], [4.467, 10.489, 13.089], [2.819, 0.673, 14.413], [3.594, 6.078, 14.884], [1.103, 9.747, 13.847], [9.983, 0.672, 14.182], [9.355, 6.622, 20.029], [8.609, 6.544, 16.475], [4.44, 1.632, 11.796], [6.543, 5.134, 18.05], [8.71, 1.65, 18.864], [2.49, 10.21, 12.07], [9.56, 8.462, 14.01], [2.522, 10.015, 17.702], [7.995, 10.204, 14.566], [5.149, 6.566, 12.421], [1.296, 7.551, 14.807], [4.947, 7.83, 15.561]]}, "structure_after_r2SCAN": {"cell_angstrom": [10.5, 10.5, 30.0], "elements": "Si Si O O Si O Si O Si Si O O O O O O Si O O Si O O Si O O O O O Si O O O O Si O O Si Si O O Si O Si Si O O Si Si O O O O O O Si O O O O O O O Si O O Si O Si Si O O Si O O O O O O Hf O Hf O O O Hf O O O O O O O Hf O O Hf O O O Hf O Hf Hf Hf Hf O Hf O Hf Hf O Hf O O O O O Hf O O Hf Hf O O Hf Hf O O O O O O O O O Hf Hf O O O Hf O Hf Hf Lu La Lu Lu O O Lu O O O O O O O O La Lu O O Lu", "tags": "01010000111000011101111001001111111001100001110001010110001110011110111022211112211121111122122211112122122121122121211221212111121112221121111211111111111111111111", "positions_angstrom": [[4.026, 0.804, 6.467], [8.608, 4.331, 9.901], [7.85, 9.579, 5.62], [8.043, 5.824, 10.168], [6.425, 9.243, 6.378], [7.815, 1.216, 8.834], [9.622, 6.257, 6.296], [5.628, 2.714, 9.114], [5.006, 7.613, 11.253], [3.095, 2.328, 11.235], [10.101, 6.351, 12.098], [0.784, 2.546, 5.776], [5.471, 4.987, 5.827], [0.204, 5.222, 5.595], [9.85, 6.064, 7.914], [5.967, 7.513, 9.941], [7.215, 2.594, 9.289], [1.905, 9.634, 9.444], [6.724, 6.075, 7.888], [6.617, 6.146, 9.464], [10.195, 4.298, 9.877], [3.483, 3.746, 10.5], [2.679, 7.038, 13.979], [9.876, 7.841, 5.949], [8.093, 5.905, 5.786], [3.516, 7.961, 10.721], [2.8, 4.302, 5.715], [1.184, 4.244, 7.788], [7.634, 6.711, 15.222], [6.428, 3.167, 15.919], [1.279, 6.185, 9.92], [2.232, 1.659, 9.99], [4.072, 8.126, 17.309], [4.638, 3.963, 9.41], [5.588, 5.063, 10.062], [3.598, 0.368, 8.0], [8.024, 10.09, 8.744], [1.07, 6.65, 11.492], [7.204, 8.281, 15.041], [4.524, 2.376, 6.31], [1.084, 0.961, 6.079], [5.212, 10.276, 5.994], [9.383, 9.387, 6.19], [7.272, 9.363, 11.6], [7.822, 3.149, 10.743], [4.067, 2.842, 14.614], [1.238, 4.073, 6.176], [2.177, 0.593, 8.789], [4.113, 4.438, 7.967], [3.836, 1.646, 17.49], [6.049, 7.687, 5.98], [2.23, 6.251, 12.576], [2.629, 0.649, 5.598], [8.076, 9.553, 10.224], [2.586, 2.26, 14.17], [6.734, 9.429, 7.98], [9.28, 9.691, 7.795], [1.032, 0.646, 7.666], [8.002, 3.773, 8.459], [2.239, 2.665, 12.602], [1.051, 8.293, 11.517], [10.432, 10.447, 5.497], [4.257, 4.004, 6.41], [7.322, 0.132, 12.546], [6.175, 6.08, 15.458], [9.042, 7.236, 12.95], [8.246, 6.116, 13.834], [0.467, 5.274, 8.808], [2.341, 9.068, 10.862], [5.621, 9.097, 11.691], [7.906, 7.966, 12.084], [6.55, 6.152, 6.293], [5.572, 9.776, 23.543], [8.038, 8.357, 22.201], [3.022, 9.9, 23.657], [1.392, 9.995, 19.862], [6.677, 10.231, 19.957], [0.272, 1.197, 21.636], [2.573, 3.059, 18.331], [10.545, 9.927, 23.7], [9.874, 1.353, 23.347], [1.346, 4.682, 17.948], [0.308, 8.233, 21.66], [5.703, 0.068, 14.921], [9.641, 4.69, 23.214], [1.234, 7.983, 17.78], [1.058, 1.472, 17.827], [6.762, 6.551, 20.072], [9.205, 8.287, 18.069], [0.33, 4.766, 21.604], [3.134, 6.557, 23.584], [8.062, 4.505, 22.03], [7.995, 10.083, 18.283], [0.638, 3.016, 23.493], [8.507, 6.382, 23.674], [6.794, 9.961, 21.974], [9.39, 9.939, 19.806], [1.45, 2.671, 15.219], [5.494, 4.882, 21.565], [8.018, 6.511, 18.44], [5.602, 1.301, 21.738], [5.242, 8.313, 19.35], [4.277, 8.239, 23.095], [1.967, 3.012, 21.968], [10.469, 1.436, 15.873], [2.79, 8.266, 21.681], [1.678, 9.963, 22.05], [8.921, 10.323, 16.462], [4.329, 1.053, 23.348], [10.517, 1.142, 19.561], [4.221, 6.606, 19.491], [9.699, 8.032, 23.252], [0.447, 6.442, 23.556], [5.447, 8.38, 21.426], [2.867, 4.804, 21.74], [3.761, 2.761, 19.932], [5.855, 1.743, 24.355], [0.147, 4.894, 19.534], [9.0, 4.533, 18.507], [8.724, 2.962, 24.056], [7.003, 6.331, 22.157], [7.7, 3.168, 17.644], [8.113, 0.872, 22.626], [9.042, 2.674, 16.26], [4.396, 4.94, 23.249], [5.345, 4.807, 19.449], [0.993, 9.996, 15.88], [6.746, 8.324, 18.023], [3.932, 4.504, 17.969], [3.553, 3.017, 23.418], [4.208, 10.047, 19.323], [1.091, 2.988, 19.947], [1.479, 6.511, 19.886], [5.626, 6.769, 23.531], [2.807, 1.148, 21.826], [1.76, 6.467, 21.986], [5.252, 1.669, 16.038], [6.413, 1.007, 17.646], [6.085, 4.296, 24.035], [6.388, 2.995, 19.372], [5.239, 1.332, 19.528], [3.591, 8.445, 13.846], [0.132, 8.245, 19.514], [6.914, 2.81, 23.116], [10.286, 8.224, 16.172], [5.33, 4.715, 13.867], [2.774, 6.376, 17.971], [4.547, 10.513, 13.005], [2.86, 0.658, 14.307], [3.649, 6.131, 14.906], [1.173, 9.736, 13.725], [10.055, 0.67, 14.055], [9.456, 6.586, 19.904], [8.716, 6.504, 16.376], [4.467, 1.657, 11.718], [6.643, 5.091, 17.932], [8.779, 1.628, 18.751], [2.604, 10.177, 11.971], [9.61, 8.459, 13.902], [2.581, 9.997, 17.601], [8.091, 10.19, 14.46], [5.164, 6.523, 12.395], [1.352, 7.559, 14.716], [5.051, 7.963, 15.462]]}, "run_times": ["melt and quench of 2 cells with the learned potential PET-MAD, 64 runs (164 atoms): 2,063 to 4,478 s each on 4 vCPUs (AMD EPYC, Intel Xeon).", "r²SCAN relaxation, 128 runs (164 atoms): 134 to 1,118 s each on 16 vCPUs (AMD EPYC, Intel Xeon).", "HSE06 single point, 4 runs (164 atoms): 460 to 933 s each on 16 vCPUs (AMD EPYC, Intel Xeon)."]}